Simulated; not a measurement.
{"formula": "SrLa3Ni", "space_group": "Pm-3m", "property": "relaxed structure and formation energy", "method": {"name": "r²SCAN", "program": "dft", "known_error": "On magnetic metals in our tests, it missed measured formation enthalpies by 0.08 eV per atom and volumes by 2% on average. Its competing phases and elements may have used any of our builds. Put on one zero, their energies agreed within 0.13 meV per atom in nine of ten, but about one magnetic run in fifty ended in another state."}, "notes": ["A learned potential took the relaxation's first steps, and DFT finished it. No distortion of lower symmetry was looked for, except any that an order of spins or orbitals brings, so the crystal may be unstable against one.", "The hull is built from a list of measured and predicted phases of these elements, in the same method. Most of those were relaxed by a learned potential and then loosely by DFT, which in a few left the potential's cell as it was.", "In our tests the cohesive energies of 22 transition metals missed by 0.4 eV per atom on average, and a compound carries its elements' errors in proportion.", "The states at the Fermi level are averaged over about 0.1 eV.", "Our list of phases has no other structure of this formula, so none was compared.", "r²SCAN can give a metal moments that are too large, or that the real one lacks, and can choose the wrong order."], "caution": "Some of these results are doubtful; see the notes after them.", "structure": {"cell": {"a": 5.719}, "sites": [["Sr", "1a", 0, 0, 0], ["La", "3c", 0, 0.5, 0.5], ["Ni", "1b", 0.5, 0.5, 0.5]], "relaxed_in": "r²SCAN", "before_relaxation": {"source": "a calculated one from the Alexandria database", "space_group": "Pm-3m", "cell": {"a": 5.708}, "sites": [["Sr", "1a", 0, 0, 0], ["La", "3c", 0, 0.5, 0.5], ["Ni", "1b", 0.5, 0.5, 0.5]]}}, "values": {"formation_energy_eV_per_atom": 0.006, "energy_above_hull_meV_per_atom": 139, "cohesive_energy_eV_per_atom": 3.64, "band_gap_eV": 0.0, "states_at_fermi_level_per_eV_per_atom": 1.5, "unenhanced_sommerfeld_coefficient_mJ_per_K2_per_mol_of_atoms": 3.53, "density_g_per_cm3": 5.0, "volume_Å3_per_atom": 37.41, "magnetic_order": "ferromagnetic", "kind_of_order_is_decided_in_this_method": false, "net_moment_μB_per_formula_unit": 0.58, "dimensions_of_bonding": 3, "is_polar": false, "nearest_neighbours_Å": {"La–Ni": 2.86, "Sr–La": 4.04}, "neighbours": {"Sr": "12 La at 4.04 Å [cuboctahedron]", "La": "2 Ni at 2.86 Å (180° apart), 4 Sr at 4.04 Å and 8 La at 4.04 Å", "Ni": "6 La at 2.86 Å [octahedron]"}, "lowest_mixture_of_other_formulas": [{"formula": "La3Ni", "space_group": "Pnma", "share_of_atoms": 0.8, "formation_energy_eV_per_atom": -0.167, "structure_is_from": "the Materials Project"}, {"formula": "Sr", "share_of_atoms": 0.2}], "energy_above_that_mixture_meV_per_atom": 139}, "notes_on_the_results": {"notes": ["A rougher run with slight opposed spins ended close enough in energy to parallel spins that those may not be the lowest, so the kind of order isn't decided.", "The formation energy is relative to fcc Sr (ferromagnetic in r²SCAN, unlike the real metal; the moments lower that metal by about 8 meV per Sr atom), double hcp La and ferromagnetic fcc Ni."]}, "run_times": {"relaxation_and_ground_state": ["The learned potential PET-OMat, first guess at the structure, which DFT may not use (5 atoms): 7 s on 4 vCPUs (AMD EPYC).", "r²SCAN single point, 8 runs: from 9 s (5 atoms, 256 k-points, light settings) to 1.7 min (10 atoms, 128 k-points, spin-polarised, light settings) on 4 vCPUs (Intel Xeon), summing to 5.0 min.", "r²SCAN relaxation, 2 runs (5 atoms): 19 s (256 k-points, 5 steps) and 22 s (500 k-points, 4 steps) on 4 vCPUs (Intel Xeon).", "r²SCAN relaxation (5 atoms, 500 k-points, spin-polarised, 4 steps): 33 s on 16 vCPUs (Intel Xeon).", "r²SCAN single point with band energies (5 atoms, 500 k-points, bands at 55 k-points, spin-polarised): 66 s on 4 vCPUs (Intel Xeon).", "Together these used 36 vCPU-minutes."]}}